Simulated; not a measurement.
{"formula": "Ti4Mo2C3S3", "space_group": "C2/c", "property": "plasma frequency and Fermi velocity", "method": {"name": "r²SCAN", "program": "The DFT code and BoltzTraP2 26.3.1", "known_error": "In our tests on 28 metals, its plasma frequencies missed the measured ones by 13% in the median and were mostly too high, most of all in the magnets Fe and FeSn, at 1.7 and 2.6 times the measured."}, "notes": ["BoltzTraP2 interpolated the bands from 4016 irreducible k-points. The sums over the Fermi surface are at 300 K, without spin–orbit coupling. The plasma frequency is Drude's, unscreened. All electrons are taken to have one mean free path λ, which isn't calculated. Correlations that make electrons heavier are left out."], "structure": {"cell": {"a": 9.723, "b": 5.619, "c": 11.527, "beta": 106.21}, "sites": [["Ti", "8f", 0.1154, 0.0888, 0.0979], ["Ti", "8f", 0.2199, 0.0802, 0.4023], ["Mo", "8f", 0.0516, 0.4188, 0.911], ["C", "4c", 0.25, 0.25, 0], ["C", "8f", 0.0873, 0.2393, 0.5001], ["S", "4e", 0, 0.9128, 0.25], ["S", "8f", 0.165, 0.4181, 0.2501]], "relaxed_in": "r²SCAN", "starting_structure": "a calculated one from the Open Quantum Materials Database"}, "values": {"plasma_frequency_eV": 2.48, "rms_fermi_velocity_1e5_m_per_s": 3.12, "resistivity_times_mean_free_path_1e-16_ohm_m2": 26.2, "lowest_plasma_frequency_eV": 2.06, "highest_plasma_frequency_eV": 2.69, "resistivity_times_mean_free_path_along_best_axis_1e-16_ohm_m2": 22.6, "resistivity_times_mean_free_path_along_worst_axis_1e-16_ohm_m2": 37.4}, "ground_state": {"method": "r²SCAN", "program": "dft", "energy_above_hull_meV_per_atom": 31, "magnetic_order": "none"}, "notes_on_the_results": {"notes": ["The plasma frequency is 2.69 eV along a, 2.64 along b and 2.06 normal to the ab plane, with a root mean square of 2.48. On their own k-mesh, these sums have 0.30 states per eV and atom at the Fermi level.", "The resistivity times λ is 22.6 × 10⁻¹⁶ Ω m² along a, 23.0 along b and 37.4 normal to the ab plane, with a harmonic mean of 26.2."]}, "run_times": {"this_property": ["r²SCAN single point with band energies, 13 runs (24 atoms, 144 k-points): from 43 s to 1.9 min (both of those: bands at 1,004 k-points) on 16 vCPUs, summing to 18 min.", "BoltzTraP2, band interpolation and Boltzmann transport, 4 runs (24 atoms, 12 bands): from 3 s (85 irreducible k-points) to 10 s (1,392 irreducible k-points) on 4 vCPUs (AMD EPYC), summing to 19 s.", "BoltzTraP2, band interpolation and Boltzmann transport (24 atoms, 12 bands, 4,016 irreducible k-points): 39 s on 32 vCPUs (AMD EPYC).", "Together these used 5.0 vCPU-hours."]}}